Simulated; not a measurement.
{"formula": "Ga2(SeO4)3", "space_group": "R-3", "property": "spin–orbit splittings at the band edges", "method": {"name": "r²SCAN with spin–orbit coupling", "program": "dft", "known_error": "In our tests on 11 semiconductors with no atom heavier than tellurium, r²SCAN's split-off energies were typically 5% under the measured ones (in Carrier and Wei, arXiv:cond-mat/0403409), while its gaps are usually too narrow, and its spin splittings have had only one test against measurement (Sakano et al., arXiv:1205.3005)."}, "notes": ["The bands, and so the gap, were made self-consistent with spin–orbit coupling, with no atom moved.", "The crystal has an inversion, which with time reversal keeps every level twofold, so no band's spins are split.", "Coordinates of k are in the reciprocal axes of the conventional cell.", "The remaining notes are on the crystal's structure and ground state.", "The gap in r²SCAN is typically 20 to 30% too narrow, by our tests."], "structure": {"cell": {"a": 8.386, "c": 22.788}, "sites": [["Ga", "6c", 0, 0, 0.1428], ["Ga", "6c", 0, 0, 0.3496], ["Se", "18f", 0.0022, 0.2894, 0.7489], ["O", "18f", 0.0151, 0.8088, 0.1874], ["O", "18f", 0.045, 0.1994, 0.0879], ["O", "18f", 0.0965, 0.221, 0.3985], ["O", "18f", 0.0994, 0.2216, 0.6995]], "relaxed_in": "r²SCAN", "starting_structure": "a calculated one from the Materials Cloud three-dimensional crystals database, as copied in the data set Massive Atomic Diversity"}, "values": {"r²SCAN_gap_without_the_coupling_eV": 3.63, "r²SCAN_gap_with_the_coupling_eV": 3.63, "valence_top_at": "near k = (0.08, −0.04, 0.63)", "conduction_bottom_at": "Γ", "valence_spin_splitting_meV": 0, "valence_spin_splitting_coefficient_α_eV_Å": 0, "conduction_spin_splitting_meV": 0, "conduction_spin_splitting_coefficient_α_eV_Å": 0}, "ground_state": {"method": "r²SCAN", "program": "dft", "energy_above_hull_meV_per_atom": 0, "magnetic_order": "none"}, "notes_on_the_results": {"notes": ["Without the coupling, neither edge is a threefold level that lies clear of the other bands, so no split-off energy is given."]}, "run_times": {"this_property": ["r²SCAN+SOC single point with band energies (34 atoms, 25 k-points, with a search for the band edges over many further k-points): 23 s on 16 vCPUs (AMD EPYC)."]}}